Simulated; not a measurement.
{"formula": "Sc4Ru2CuIn", "space_group": "R-3m", "property": "orbital make-up of the electronic states", "method": {"name": "r²SCAN, with Löwdin's projections of the states", "program": "our DFT code", "known_error": "In our tests on 61 crystals, our DFT code and VASP agreed within 0.05 eV on a centre and 1 point on a share nine times in ten, but another choice of orbitals often changes a share by 10 to 60% of itself, and typically moves a centre by 0.1 eV, or by 0.3 for an early metal's d and 0.7 for a metal's p."}, "notes": ["Our DFT code projects the states on free atoms' orbitals, made orthogonal by Löwdin's method, and our own script averages over energy, so counts and shares are approximate.", "A shell's centre is the mean energy of the middle 80% of its filled states, over all its element's atoms, and its marks are the means around their 10% and 90% points. Its count includes its share of the bonds, so a formally empty shell has one too.", "Energies are from the Fermi level, and states are counted down to −12 eV, or −17 for Sc 3d, In 5s and In 5p. A shell may have gaps between its marks, so its centre is a mean and needn't be a level. Weight in a distant band can pull a mark far out, and the centre too.", "Densities of states are of both spins, and are converged to about 5%, except beside narrow peaks and in dips. Those at the Fermi level are averaged over about 0.1 eV, so beside a steep edge they take in its tail.", "The rest of the states lies in shells that aren't named, such as most elements' outer s, or in no orbital, as between the atoms. Most metals' empty p shells aren't projected on, so their neighbours' counts and shares take in part of that weight.", "The d shell of Sc is wide enough to take in part of the neighbours' states, so its weight in the filled states and at the Fermi level can be too high.", "These states are calculated without spin–orbit coupling, which would split In 5p."], "structure": {"cell": {"a": 4.649, "c": 22.816}, "sites": [["Sc", "6c", 0, 0, 0.1187], ["Sc", "6c", 0, 0, 0.37], ["Ru", "6c", 0, 0, 0.249], ["Cu", "3a", 0, 0, 0], ["In", "3b", 0, 0, 0.5]], "relaxed_in": "r²SCAN", "starting_structure": "a calculated one from the Alexandria database"}, "values": {"filled_shells": {"Sc 3d": {"electrons_per_atom": 1.8, "centre_eV": -1.98, "lower_mark_eV": -4.0, "upper_mark_eV": -0.4}, "Ru 4d": {"electrons_per_atom": 7.5, "centre_eV": -2.02, "lower_mark_eV": -3.2, "upper_mark_eV": -1.2}, "Cu 3d": {"electrons_per_atom": 9.7, "centre_eV": -3.39, "lower_mark_eV": -3.7, "upper_mark_eV": -2.5}, "In 5s": {"electrons_per_atom": 1.2, "centre_eV": -6.41, "lower_mark_eV": -7.4, "upper_mark_eV": -3.0}, "In 5p": {"electrons_per_atom": 2.7, "centre_eV": -2.46, "lower_mark_eV": -4.2, "upper_mark_eV": -0.4}}, "states_at_the_fermi_level_per_eV_per_atom": 0.53, "mean_states_per_eV_per_atom_in_ranges_from_the_fermi_level": {"−1.5 to 0 eV": 0.58, "−0.3 to 0 eV": 0.51, "0 to 0.3 eV": 0.59, "0 to 1.5 eV": 0.65}, "shares_at_the_fermi_level_percent": {"Sc 3d": 47, "Ru 4d": 18, "In 5p": 14, "Cu 3d": 4, "In 5s": 1, "the rest": 16}, "states_at_the_fermi_level_per_eV_per_atom_of_its_element": {"Sc 3d": 0.5, "Ru 4d": 0.37, "Cu 3d": 0.19, "In 5s": 0.055, "In 5p": 0.57}}, "ground_state": {"method": "r²SCAN", "program": "our DFT code", "energy_above_hull_meV_per_atom": 85, "magnetic_order": "none"}, "notes_on_the_results": {"notes": ["Within 1.5 eV of the Fermi level the density of states, per eV and atom and averaged over about 0.1 eV, is highest (1.08) at +1.40 eV. Within 1.5 eV of the Fermi level it is lowest (0.32) at −0.85 eV."]}, "run_times": {"this_property": ["Our DFT code, r²SCAN single point with density of states (8 atoms, 9×9×9 k-mesh, 17×17×17 k-mesh for the density of states): 57 s on 16 vCPUs (Intel Xeon)."]}}